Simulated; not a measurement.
{"formula": "MgTiTeO6", "space_group": "P-31c", "property": "orbital make-up of the electronic states", "method": {"name": "r²SCAN, with Löwdin's projections of the states", "program": "our DFT code", "known_error": "In our tests on 61 crystals, our DFT code and VASP agreed within 0.05 eV on a centre and 1 point on a share nine times in ten, but another choice of orbitals often changes a share by 10 to 60% of itself, and typically moves a centre by 0.1 eV, or by 0.3 for an early metal's d and 0.7 for a metal's p."}, "notes": ["Our DFT code projects the states on free atoms' orbitals, made orthogonal by Löwdin's method, and our own script averages over energy, so counts and shares are approximate.", "A shell's centre is the mean energy of the middle 80% of its filled states, over all its element's atoms, and its marks are the means around their 10% and 90% points. Its count includes its share of the bonds, so a formally empty shell has one too.", "What a shell has below the lowest energy that is counted, as in the 2s bands of N, O and F, is left out, so its count can be short.", "Energies are from the valence-band top, and states are counted down to −12 eV, or −17 for Te 5s. A shell may have gaps between its marks, so its centre is a mean and needn't be a level. Weight in a distant band can pull a mark far out, and the centre too.", "The shares of the highest filled and the lowest empty state are means over any states that are degenerate with them. Those within 0.3 eV can differ, since a flatter band nearby can outweigh that state.", "The rest of the states lies in shells that aren't named, such as most elements' outer s, or in no orbital, as between the atoms. Most metals' empty p shells aren't projected on, so their neighbours' counts and shares take in part of that weight.", "These states are calculated without spin–orbit coupling, which would split Te 5p.", "The remaining notes are on the crystal's structure and ground state.", "In a wide-gap oxide of Ti, V, Nb, Ta, Mo or W, the gap in r²SCAN is typically 0 to 15% below the measured edge of absorption, by our tests."], "caution": "The crystal's structure or ground state is in some doubt; see the notes after the results.", "values": {"filled_shells": {"Ti 3d": {"electrons_per_atom": 1.9, "centre_eV": -2.96, "lower_mark_eV": -5.4, "upper_mark_eV": -1.0}, "Te 5s": {"electrons_per_atom": 0.7, "centre_eV": -8.99, "lower_mark_eV": -9.2, "upper_mark_eV": -8.0}, "Te 5p": {"electrons_per_atom": 1.2, "centre_eV": -5.19, "lower_mark_eV": -5.6, "upper_mark_eV": -3.8}, "O 2p": {"electrons_per_atom": 5.0, "centre_eV": -2.24, "lower_mark_eV": -5.2, "upper_mark_eV": -0.4}}, "shares_within_0.3_eV_of_the_valence_band_top_percent": {"O 2p": 97, "Ti 3d": 2, "the rest": 1}, "shares_within_0.3_eV_of_the_conduction_band_bottom_percent": {"Ti 3d": 66, "O 2p": 16, "Te 5s": 12, "the rest": 6}, "shares_of_the_highest_filled_state_percent": {"O 2p": 98, "Ti 3d": 1, "the rest": 1}, "shares_of_the_lowest_empty_state_percent": {"Ti 3d": 67, "Te 5s": 13, "O 2p": 12, "the rest": 8}}, "structure": {"cell": {"a": 5.071, "c": 9.041}, "sites": [["Mg", "2b", 0, 0, 0], ["Ti", "2c", "1/3", "2/3", 0.25], ["Te", "2d", "2/3", "1/3", 0.25], ["O", "12i", 0.0061, 0.3578, 0.6343]], "relaxed_in": "r²SCAN", "starting_structure": "a calculated one from the Alexandria database"}, "ground_state": {"method": "r²SCAN", "program": "our DFT code", "energy_above_hull_meV_per_atom": 54, "magnetic_order": "none"}, "notes_on_the_results": {"notes": ["The remaining notes are on the crystal's structure and ground state.", "The crystal lies 54 meV per atom above another structure of this formula, one from our own calculations in space group P4_2nm."]}, "run_times": {"this_property": ["Our DFT code, r²SCAN single point with density of states (18 atoms, 108 k-points, 1,014-point k-mesh for the density of states): 13 s on 16 vCPUs (AMD EPYC)."]}}